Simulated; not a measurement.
{"film": "amorphous In–Ga–Zn oxide (In:Ga:Zn = 3:2:1)", "defect": "one added O", "series": "Added O atoms in amorphous In–Ga–Zn oxide (In:Ga:Zn = 3:2:1), from site to site", "method": "Plane-wave PAW DFT in our DFT code, at the one k-point (¼, ¼, ¼) and at the film's own fixed lattice. r²SCAN found the structures, with the middle of a smooth cutoff at 330 eV in the searches and then at 540 eV. HSE06, DD-PBE0 and HISS are single points at those structures, at 510 eV. DD-PBE0 has 1/ε∞ = 0.267 of exact exchange, by the film's calculated ε∞, and HISS is a double range-separated hybrid. An even number of electrons was relaxed without spin, and then tested for a lower magnetic state in r²SCAN, but in the hybrids only at a peroxide's saddles with a narrow gap. \"HSE06, relaxed\" is no single point, but has each structure converged again in HSE06. At each charge DFT relaxed starting structures about the site. Where a first round of those gave a form of the wanted sort, with an even number of electrons, a learned potential proposed more. The lowest form of that sort was taken, which needn't be the lowest in the cell. Where hops were searched, it then settled, step by step, into any lower minimum that it reaches with its charge kept, either over less than 0.2 eV or, if that minimum is no hop away, by a way no higher than its lowest hop. The film wasn't annealed about it. At −2 the added O is an oxide ion like the rest, and is taken to be the one that is left over when all O are matched to the perfect film's sites by the least movement. At 0 two O are bonded, as a peroxide. The first starts lay within about 3.5 Å of the chosen O, and were followed wherever they relaxed to. The charge −1, which has one hole within 4.2 Å of the added O, was searched from their forms. A single hole counts as trapped if two atoms have at least 0.45 of its spin in r²SCAN, by Hirshfeld's moments. r²SCAN tends to spread a hole, and to distort the film too little about it. It may find none where a hybrid would, and the hybrids' single points may bind one too weakly. That, or a missed form, would make the correlation energy U too low. So a hole was also relaxed in HSE06 directly, with the metals pushed back from one O near the defect, and the spin set there. It began from r²SCAN's lowest minimum, or from the form with no hole, and r²SCAN's starts may include its result. In \"HSE06, relaxed\", levels and comparisons between sites take the lower of the two forms, unless that hole went over 4.2 Å away. Where it's over 0.1 eV the lower, those comparisons leave out the other methods' values that involve this charge, as a film's means always do. They leave out those values in every method where HSE06's hole didn't stay at the defect, and r²SCAN's lies over 0.2 eV above one that spread or went elsewhere. A formation energy has the Fermi level at the same method's conduction edge, counts O from ½O₂ at rest, and has Kumagai and Oba's correction for a charge's images. A level (q/q′) is the Fermi level at which those charges' lowest forms tie. Unless they say otherwise, levels are counted from the same method's conduction edge in the perfect cell, with its atoms at rest, so a positive one is in the band. The valence edge is that cell's highest filled level, and a level under it means that the holes would rather be in the band. Two charges' forms may lie at different places, and what is calculated from both then includes the energy of that move. The edges are from a 2×2×2 mesh through Γ. Electrons that spread over more than a quarter of the atoms are the band's, and give no value. Atoms' charges and spins, lengths and harmonic wavenumbers are r²SCAN's, the last with all but the defect's own atoms held. A free energy adds the ideal gases, those atoms' modes and an O₂'s spin states, less the chosen O's three modes for each O of the film that those atoms include or replace, and no other change in the film's vibrations or edges. To see whether the glass itself had relaxed, each of r²SCAN's forms was undone and relaxed, which can miss a gain. A form one hop away wasn't, and may include one. It's the end of a hop that was recorded, and others may end lower. In, Ga and Zn count as bonded to O, F or N within 2.65, 2.35 and 2.5 Å, and to Cl within 0.35 more. Two anions are bonded within 2.1 Å, or 2.3 with Cl. A metal's count of O leaves out an added O₂. Its bond to O is broken or made if it passes that length by 0.15 Å on both sides. Coordinates are in Å from the middle of the defect's anions, or from the O that has most of a lone hole, as are a form's distances to the chosen site and to other forms. The film's change leaves out any atom that is added or taken out, with its bonds.", "film's_making": "The film is modelled by 8 cubic, periodic and stoichiometric cells of 174 atoms, with no surface and no hydrogen of their own. A learned potential cooled each from a melt, at 10 K/ps from 1,900 to 700 K, at no pressure. r²SCAN relaxed the cells to zero pressure, though a cube keeps a shear stress of about 1 GPa, and aged them: it put a vacancy (neutral, and +2) or a proton at each O, or a hydride beside each metal atom, relaxed, undid that and relaxed again, and kept any form that was over 0.04 eV lower with no O–O or metal–metal bond. A wider search can still find lower ones. A sputtered or ALD film isn't made so, and its structure may differ.", "known_errors": "At 30 sites of ten such defects in three compositions, r²SCAN's search was repeated with up to twice the starts and other random shakes. Of their 55 forms, 51 kept their energy within 0.05 eV. The other four differed by 0.3 to 0.5 eV (20 to 35% of r²SCAN's mean gap), two each way, so a search can miss a lower form. In cells four times as large, relaxed again in r²SCAN at the lower cutoff and with no new search, 55 formation energies moved by 0.13 eV, and 39 levels by 0.12 (root mean squares; both about 9% of that gap). Those of charged added O, of two holes and of two trapped electrons moved by up to 0.5. At the same structures, 16 r²SCAN levels differed in VASP by 0.04 eV, and 47 formation energies by 0.08 (root mean squares; 3 and 6% of that gap). From each method's conduction edge, 27 two-electron levels of added O, and of N, F or Cl in an O's place, lay on average 0.60 eV higher in r²SCAN than in the RPA with G₀W₀'s edge, and 0.42 higher in HSE06 (20 and 14% of G₀W₀'s gap). DD-PBE0's and HISS's differed from the RPA's by 2 and 4% of it (root mean squares).", "lab_check": "No energy or level of this defect in an amorphous film was compared with a measurement, so those and their trends with composition are unchecked. We found no sound measured energy of a peroxide of In, Ga or Zn. In crystals, the enthalpies of making Li₂O₂, SrO₂ and BaO₂ from their metals' oxides and O₂ were compared with measured ones, at 298 K and with r²SCAN's harmonic modes. HSE06's were too high by 0.29 eV for each added O (a root mean square; 49% of their size), which misses our bar of 0.2 eV, DD-PBE0's by 49%, HISS's by 41% and r²SCAN's by 27%. HSE06's changes between metals were off by 17% of the measured changes, within our bar of 50%. HSE06's gap of amorphous InGaZnO₄ is 21% under measured ones, and DD-PBE0's and HISS's are 8 to 9% over.", "cell": {"atoms": "In36 Ga24 Zn12 O102", "side_Å": 12.99, "film's_density_g/cm³": 6.15}, "site": "cell 3, site 118, an O that was chosen at random, apart from its cell's others", "cell's_gap_eV": {"r²SCAN": 1.45, "HSE06": 2.5, "DD-PBE0": 3.36, "HISS": 3.44, "HSE06, relaxed": 2.59}, "calculated_static_permittivity_in_the_correction": 14.0, "charges": [{"charge": "0", "starting_structures": "51", "it_is": "a peroxide ion", "bonds": ["O–O at 1.481 Å"], "its_anions": [{"atom": "O", "its_metals_(and_how_many_O_each_has)": "Ga at 1.95 Å (5 O), In at 2.27 Å (6 O)", "Bader_charge_e": -0.72}, {"atom": "O", "its_metals_(and_how_many_O_each_has)": "In at 2.25 Å (6 O), In at 2.28 Å (6 O)", "Bader_charge_e": -0.7}], "from_the_chosen_site_Å": 3.04, "film's_change": {"furthest_move": "In by 1.23 Å", "move_over_0.5_Å": "2 In, 1 Zn and 2 O", "bonds_broken": "3 In–O and 1 Zn–O", "bonds_made": "2 In–O and 3 Zn–O"}, "its_own_atoms'_wavenumbers_cm⁻¹": [874, 478, 401, 284, 262, 220], "highest_filled_Kohn–Sham_level,_where_it's_over_the_valence_edge_and_lies_at_the_defect,_from_the_conduction_edge_eV": {"HSE06, relaxed": -2.38}, "to_add_for_a_free_energy_eV": {"against": "0.2 bar of O₂"}}, {"charge": "−1", "starting_structures": "17, of which 14 trapped their charge on other atoms", "its_anions": [{"atom": "O", "its_metals_(and_how_many_O_each_has)": "Ga at 1.85 Å (5 O), In at 2.10 Å (6 O), In at 2.17 Å (6 O)", "Bader_charge_e": -1.29}], "atoms_with_at_least_0.1_of_the_hole's_spin": [{"atom": "O", "its_metals_(and_how_many_O_each_has)": "Ga at 1.88 Å (5 O), In at 2.19 Å (6 O)", "Bader_charge_e": -0.85, "spin": 0.69, "is_the_defect's_own_atom": false}, {"atom": "O", "its_metals_(and_how_many_O_each_has)": "Ga at 1.96 Å (5 O), In at 2.18 Å (6 O), In at 2.29 Å (6 O), In at 2.43 Å (6 O)", "Bader_charge_e": -1.22, "spin": 0.19, "from_the_first_Å": 2.37, "is_the_defect's_own_atom": false}], "from_the_chosen_site_Å": 4.97, "film's_change": {"furthest_move": "In by 1.10 Å", "move_over_0.5_Å": "2 In, 2 O and 1 Zn", "bonds_broken": "1 In–O and 1 Zn–O", "bonds_made": "1 In–O and 1 Zn–O"}, "of_which_the_images'_correction_in_r²SCAN_eV": 0.11, "the_hole_as_it_relaxed_in_HSE06_directly,_with_that_method's_lengths_and_spins": {"its_anions": [{"atom": "O", "its_metals_(and_how_many_O_each_has)": "Ga at 1.96 Å (5 O), In at 2.17 Å (6 O), In at 2.22 Å (6 O)", "spin": 0.62}], "atoms_with_at_least_0.1_of_the_hole's_spin": [{"atom": "O", "its_metals_(and_how_many_O_each_has)": "Ga at 1.96 Å (5 O), In at 2.17 Å (6 O), In at 2.22 Å (6 O)", "spin": 0.62, "is_the_defect's_own_atom": true}, {"atom": "O", "spin": 0.29, "from_the_first_Å": 2.26, "is_the_defect's_own_atom": false}], "from_the_chosen_site_Å": 5.14, "from_the_other_charges'_forms_Å": {"0": 3.9, "−2": 0.1}, "film's_change": {"furthest_move": "O by 1.26 Å", "move_over_0.5_Å": "4 O and 1 In", "bonds_broken": "5 In–O and 1 Zn–O", "bonds_made": "2 In–O, 2 Ga–O and 1 Zn–O"}}}, {"charge": "−2", "starting_structures": "39", "it_is": "an oxide ion", "its_anions": [{"atom": "O", "its_metals_(and_how_many_O_each_has)": "Ga at 1.86 Å (5 O), In at 2.08 Å (6 O), In at 2.12 Å (6 O)", "Bader_charge_e": -1.3}], "from_the_chosen_site_Å": 5.11, "film's_change": {"furthest_move": "O by 1.38 Å", "move_over_0.5_Å": "6 O and 2 In", "bonds_broken": "7 In–O and 1 Zn–O", "bonds_made": "3 In–O, 3 Ga–O and 2 Zn–O"}, "its_own_atoms'_wavenumbers_cm⁻¹": [609, 555, 273], "of_which_the_images'_correction_in_r²SCAN_eV": 0.33, "to_add_for_a_free_energy_eV": {"against": "0.2 bar of O₂"}}], "between_the_charges'_forms_in_r²SCAN_Å": {"0 and −1": 3.8, "0 and −2": 3.9, "−1 and −2": 0.2}, "levels_from_the_conduction_edge_eV": {"(0/−2)": {"HSE06, relaxed": -0.88}, "(0/−1)": {"HSE06, relaxed": -0.18}, "(−1/−2)": {"HSE06, relaxed": -1.58}}, "those_levels_over_the_valence_edge_eV": {"(0/−2)": {"HSE06, relaxed": 1.72}, "(0/−1)": {"HSE06, relaxed": 2.41}, "(−1/−2)": {"HSE06, relaxed": 1.02}}, "correlation_energy_U,_the_second_electron's_level_less_the_first's_eV": {"HSE06, relaxed": -1.39}, "stablest_of_these_charges_at_the_conduction_edge,_before_any_hop": {"r²SCAN": "−2", "HSE06": "−2", "DD-PBE0": "−2", "HISS": "−2", "HSE06, relaxed": "−2"}, "those_methods_agree_on_it": true, "notes": ["At charge −2, this is the form into which it settled while its hops were searched, 0.23 eV under the first search's lowest in r²SCAN.", "At charge 0, this is the form into which it settled while its hops were searched, 0.04 eV under the first search's lowest in r²SCAN.", "At charge −1, relaxing in HSE06 led to another structure, with a move of 0.7 Å, so that has no value.", "At charge −2, the film doesn't go back once the defect is undone, but in r²SCAN stays 0.40 eV over where it began.", "At charge −1, r²SCAN's search also reached a form that is 0.30 eV lower, but isn't counted, as it traps its charge on other atoms."], "note_on_the_runs": "A run of rough relaxations has up to four, with the time of all and the steps of the longest.", "run_times": ["rough r²SCAN relaxations of a search, in our DFT code, 49 runs (174 to 175 atoms): 274 to 1,746 s each on 4 vCPUs (AMD EPYC, AMD EPYC 9755, Intel Xeon).", "relaxations with a learned potential, and not DFT, 2 runs (175 atoms): 7 to 8 s each on one shared H100.", "r²SCAN relaxation and single point, in our DFT code, 11 runs (174 to 175 atoms): 190 to 909 s each on 8 vCPUs (AMD EPYC, AMD EPYC 9755, Intel Xeon).", "single points in HSE06, DD-PBE0, HISS, with the search for lower states, in our DFT code, 7 runs (175 atoms): 39 to 149 s each on one H100.", "HSE06 relaxation and single point, in our DFT code, 9 runs (175 atoms): 23 to 85 s each on one H100.", "r²SCAN force constants by finite differences, in our DFT code, 5 runs (174 to 175 atoms): 179 to 668 s each on 8 vCPUs (AMD EPYC, AMD EPYC 9755, Intel Xeon 6975P-C).", "the molecule O₂ in each method, in our DFT code (2 atoms): 291 s on 8 vCPUs (AMD EPYC).", "rough r²SCAN relaxations of a search, in our DFT code (174 atoms): 66 s on 8 vCPUs (AMD EPYC).", "single points in HSE06, DD-PBE0, HISS, with the search for lower states, in our DFT code (174 atoms): 47 s on one H200.", "HSE06 relaxation and single point, in our DFT code (174 atoms): 20 s on one H200.", "single points in r²SCAN, HSE06, DD-PBE0, HISS, with the search for lower states, in our DFT code (174 atoms): 126 s on one H200.", "single points in HSE06, with the search for lower states, in our DFT code (174 atoms): 36 s on one H200."]}